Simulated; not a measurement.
{"series": "Films of LuNi4B (space group P6/mmm) with diffuse faces", "what_changes": "the face and the current's direction", "about": "These values are gathered from the members' own records, and the series may have further members that aren't given here. A pair of members is compared in the methods that have both. The methods disagree on it if two put it in opposite orders, each by more than any stated margin, and it's otherwise too close to tell if one is within that margin. Signs are counted likewise. A percentage is null where the mean size is within the margin. Agreement between methods doesn't show that they're right.", "quantities": [{"quantity": "the resistivity at 10 nm and 295 K, in µΩ cm", "methods_and_checks": ["Plane-wave PAW DFT, on perfect crystals, each at its functional's own 0 K lattice. Each film or square line is a flawless single crystal at 295 K, with the bulk's bands, and with walls that are assumed to scatter every electron diffusely. Grain boundaries, liners, surface states and confinement are left out, so the narrowest widths only show that model's limit. It's solved in the relaxation-time approximation, in which each state takes the transport time of the nearest patch of the Fermi surface in the bulk's full Boltzmann solution for scattering by phonons. A mean is over 192 evenly spread orientations, as for long grains in series. This model passed its lab check on elemental metals' films. With diffuse faces the main method differed from 16 measured rises in resistivity of thin single-crystal films, of 6 elemental metals and nearly all from one laboratory, by 39% on average (12 too low), where our limit for passing is 50%, and gave about half of the one magnet's. It differed from 12 less certain values by a factor of 1.5 on average. An earlier study of this model missed a stricter limit on more films. Lines are unchecked. No compound has a firm check. The indices count a conventional cell whose a, b and c are 4.88, 4.88 and 6.86 Å."], "members": [{"member": "(0001), with the current along [11-20]", "r²SCAN": 33.9, "PBEsol": 33.8, "RPBE": 35.3, "r²SCAN with spin–orbit coupling": 35.1}, {"member": "(0001), with the current at right angles to [11-20]", "r²SCAN": 33.9, "PBEsol": 33.8, "RPBE": 35.3, "r²SCAN with spin–orbit coupling": 35.1}, {"member": "(10-10), with the current along [-12-10]", "r²SCAN": 35.7, "PBEsol": 35.6, "RPBE": 36.8, "r²SCAN with spin–orbit coupling": 37.0}, {"member": "(10-10), with the current at right angles to [-12-10]", "r²SCAN": 12.1, "PBEsol": 11.9, "RPBE": 12.7, "r²SCAN with spin–orbit coupling": 12.3}, {"member": "(11-20), with the current along [0001]", "r²SCAN": 12.1, "PBEsol": 11.9, "RPBE": 12.7, "r²SCAN with spin–orbit coupling": 12.3}, {"member": "(11-20), with the current at right angles to [0001]", "r²SCAN": 39.3, "PBEsol": 38.5, "RPBE": 40.7, "r²SCAN with spin–orbit coupling": 40.8}, {"member": "(10-11), with the current along [-12-10]", "r²SCAN": 36.4, "PBEsol": 36.3, "RPBE": 37.6, "r²SCAN with spin–orbit coupling": 37.7}, {"member": "(10-11), with the current at right angles to [-12-10]", "r²SCAN": 23.7, "PBEsol": 23.1, "RPBE": 24.6, "r²SCAN with spin–orbit coupling": 24.3}], "agreement": {"margin": 0.3, "all methods": {"on_each_member's_sign": {"agree": 8, "disagree": 0}, "on_each_pair's_order": {"agree": 26, "disagree": 0, "too_close_to_tell": 2}}, "PBEsol against r²SCAN": {"on_each_member's_sign": {"agree": 8, "disagree": 0}, "on_each_pair's_order": {"agree": 26, "disagree": 0, "too_close_to_tell": 2}, "mean_difference": -0.275, "mean_absolute_difference_as_percent_of_the_mean_size": 1.0, "mean_absolute_difference_in_changes_between_members_as_percent_of_their_mean_size": 2.2}, "RPBE against r²SCAN": {"on_each_member's_sign": {"agree": 8, "disagree": 0}, "on_each_pair's_order": {"agree": 26, "disagree": 0, "too_close_to_tell": 2}, "mean_difference": 1.08, "mean_absolute_difference_as_percent_of_the_mean_size": 3.8, "mean_absolute_difference_in_changes_between_members_as_percent_of_their_mean_size": 3.2}, "r²SCAN with spin–orbit coupling against r²SCAN": {"on_each_member's_sign": {"agree": 8, "disagree": 0}, "on_each_pair's_order": {"agree": 26, "disagree": 0, "too_close_to_tell": 2}, "mean_difference": 0.938, "mean_absolute_difference_as_percent_of_the_mean_size": 3.3, "mean_absolute_difference_in_changes_between_members_as_percent_of_their_mean_size": 4.8}}}]}